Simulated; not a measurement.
{"formula": "GaAlN2", "space_group": "P3m1", "property": "Seebeck coefficient against doping and temperature", "of": {"carriers": "holes"}, "method": {"name": "Boltzmann equation at a constant relaxation time, on HSE06's bands with spin–orbit coupling, as our own script fitted them to its levels and r²SCAN's", "program": "The DFT code and BoltzTraP2 26.3.1"}, "notes": ["BoltzTraP2 interpolated the bands from 176 k-points that symmetry leaves distinct, and misses further points near the edges by about 1 meV.", "Each mass is that of one parabolic band with as many holes and the same conductivity or Seebeck coefficient.", "The values without an axis are for grains of all orientations side by side.", "While one sign of carrier conducts, the coefficient depends on how the relaxation time changes with energy, and not on its length. The second set of values has scattering in proportion to the density of states, which in doped crystals missed measurements by more, nearly always falling short, and sometimes had the wrong sign.", "Doping only moves the Fermi level in the static crystal's bands, which is crude at 10²¹ per cm³. Phonon drag and polarons are left out, and whether the crystal can be so doped or so heated isn't calculated.", "The remaining notes are on the crystal's structure and ground state.", "The gap in r²SCAN is typically 20 to 30% too narrow, by our tests."], "caution": "Some of these results are doubtful; see the notes after them.", "structure": {"cell": {"a": 3.143, "c": 5.093}, "sites": [["Ga", "1a", 0, 0, 0], ["Al", "1b", "1/3", "2/3", 0.498], ["N", "1a", 0, 0, 0.3851], ["N", "1b", "1/3", "2/3", 0.8698]], "relaxed_in": "r²SCAN", "starting_structure": "a calculated one from the Materials Project"}, "values": {"net_doping_per_cm3": [1e+18, 1e+19, 1e+20, 1e+21], "seebeck_coefficient_microvolt_per_K": {"300 K": [617, 419, 228, 88], "600 K": [720, 522, 327, 155], "900 K": [780, 582, 385, 199]}, "seebeck_coefficient_with_scattering_by_density_of_states_microvolt_per_K": {"300 K": [550, 354, 174, 49], "600 K": [655, 457, 264, 106], "900 K": [719, 521, 325, 152]}, "seebeck_coefficient_by_axis_microvolt_per_K": {"a": {"300 K": [616, 418, 227, 85], "600 K": [717, 519, 324, 152], "900 K": [777, 579, 382, 197]}, "c": {"300 K": [622, 424, 235, 100], "600 K": [734, 536, 341, 165], "900 K": [793, 595, 398, 209]}}, "conductivity_over_relaxation_time_1e18_per_ohm_m_s": {"300 K": [0.018, 0.18, 1.8, 17], "600 K": [0.017, 0.17, 1.7, 17], "900 K": [0.017, 0.17, 1.7, 17]}, "conductivity_over_relaxation_time_by_axis_1e18_per_ohm_m_s": {"a": {"300 K": [0.022, 0.22, 2.2, 20], "600 K": [0.021, 0.21, 2.1, 20], "900 K": [0.021, 0.21, 2.1, 20]}, "c": {"300 K": [0.0088, 0.088, 0.88, 9.5], "600 K": [0.0093, 0.093, 0.94, 10], "900 K": [0.0099, 0.099, 0.99, 10]}}, "fermi_level_below_the_valence_band_top_eV": {"300 K": [-0.11, -0.05, 0.01, 0.14], "600 K": [-0.29, -0.17, -0.05, 0.11], "900 K": [-0.49, -0.31, -0.13, 0.08]}, "conductivity_mass_in_electron_masses": {"300 K": [1.6, 1.6, 1.6, 1.7], "600 K": [1.6, 1.6, 1.6, 1.7], "900 K": [1.7, 1.7, 1.7, 1.7]}, "seebeck_mass_in_electron_masses": {"300 K": [2.6, 2.6, 2.6, 3.1], "600 K": [2.9, 2.9, 2.9, 3.2], "900 K": [3.1, 3.1, 3.1, 3.2]}, "highest_power_factor_over_relaxation_time_1e10_W_per_m_K2_s": {"300 K": 13, "600 K": 40, "900 K": 67}, "doping_at_that_power_factor_per_cm3": {"300 K": 1e+21, "600 K": 1e+21, "900 K": 1e+21}, "seebeck_coefficient_at_that_power_factor_microvolt_per_K": {"300 K": 88, "600 K": 155, "900 K": 199}, "with_a_coefficient_of_at_least_100_microvolt_per_K": {"highest_power_factor_over_relaxation_time_1e10_W_per_m_K2_s": {"300 K": 12}, "doping_at_that_power_factor_per_cm3": {"300 K": 7e+20}, "seebeck_coefficient_at_that_power_factor_microvolt_per_K": {"300 K": 101}}, "gap_of_these_bands_eV": 4.2}, "ground_state": {"method": "r²SCAN", "program": "dft", "energy_above_hull_meV_per_atom": 8, "magnetic_order": "none"}, "notes_on_the_results": {"notes": ["The bands are r²SCAN's, corrected by a fit to HSE06's own levels at 72 k-points. Near the edges the fit misses a point that is left out of it by about 1 meV, on average.", "The bands have a gap of 4.20 eV, against a gap of 3.39 eV in r²SCAN with spin–orbit coupling.", "Within 0.3 eV of their top, the valence bands have maxima at Γ (one valley, shared by 2 bands) and at Γ (one valley, 0.14 eV lower).", "The highest power factor is sought among the dopings of 10¹⁷ to 10²¹ per cm³ that give the coefficient the carriers' own sign, and leave the Fermi level within 0.5 eV of the gap. At 300, 600 and 900 K it is still rising at one of those limits. At 300 K its coefficient is under 100 μV/K in size, so the carriers' own conduction of heat would leave a poor thermoelectric."], "on_the_method": {"known_error": "In our only tests with gaps over 1 eV in r²SCAN, on three oxides and TiCoSb, whose gaps reach 2.2 eV, it fell short of all 14 measured coefficients, typically by a third."}}, "run_times": {"this_property": ["r²SCAN+SOC single point with band energies, 4 runs (4 atoms, 243 k-points): from 7 s (bands at 24 k-points) to 10 s (bands at 101 k-points) on 4 vCPUs (AMD EPYC), summing to 34 s.", "Gaussian-process model of a hybrid's correction to the bands, 3 runs: 2 s each on 4 vCPUs (AMD EPYC), summing to 6 s.", "HSE06+SOC single point with band energies, 2 runs (4 atoms, 144 k-points, light settings): 19 s (bands at 20 k-points) and 24 s (bands at 28 k-points) on 16 vCPUs (AMD EPYC).", "BoltzTraP2, band interpolation and Boltzmann transport (4 atoms, 10 bands, 176 irreducible k-points): 14 s on 4 vCPUs (AMD EPYC).", "BoltzTraP2, band interpolation and search for valleys (4 atoms, 10 bands, 176 irreducible k-points): 7 s on 4 vCPUs (AMD EPYC).", "Together these used 16 vCPU-minutes."]}}